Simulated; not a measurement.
{"material": "amorphous SiO₂/largely crystalline HfO₂ with an oxide layer of Cs", "family": "dipole layers between amorphous silica and largely crystalline hafnia", "design": {"dopant": "Cs", "codopant": null, "share": 50}, "added_cations_1e14_per_cm2": {"Cs": 7.26}, "method": "Learned potentials made this structure. NEP89 quenched the two films, and PET-MAD relaxed them, and then, with every mass set to 25 u, melted the middle of the stack at 5000 K, held it at 3200 K for 4.5 ps, cooled it to 1400 K in 9 ps and then to 100 K, and relaxed it. r²SCAN at 500 eV (PAW, Γ point, dipole correction) then relaxed it for up to 12 steps, towards 0.12 eV/Å. Atoms tagged 0 stayed where the potentials put them, and those tagged 2 moved as one body. The undoped stacks' and crystalline oxides' values were calculated beforehand in the DFT code, with the same PAW files. A threshold shift is the vacuum step of a blank, which is the same stack with a layer of HfO₂, less this stack's.", "check_against_measurements": "This method missed its check: for six elements, differences between mean shifts were 0.32 V off, where 0.25 was allowed and predicting no change gives 0.44. That supports a large change's direction, and not its size. The other quantities are unchecked. No measured shift was compared for Cs.", "limits": "There is no silicon channel, gate metal or fixed charge, and the layer was put at the interface by hand. The potentials have no explicit long-range electrostatics. PET-MAD's energies favour large dipoles more than r²SCAN's do, so it probably exaggerates differences between layers. The slab's free faces can set its gap. The melt's height is fixed by an assumed volume for each oxide, which the added thickness mostly repeats.", "note": "This is one small glass. Its step scatters from glass to glass by 0.6 to 1.2 V, depending on the layer, so only the mean of many is a prediction. A state's shares are as the DFT code divides it among the atoms, and another division would give other shares.", "zero_of_the_shifts": "The blank only adds HfO₂ to HfO₂, which should shift nothing, yet its vacuum step lies 0.26 ± 0.05 V from that of the stack with no layer, for an unknown cause. So the zero of these shifts is unsure by about that much, and those from the blank were mostly more negative than the measured ones.", "threshold_shift_of_all_cells_V": {"mean": -2.41, "standard_error": 0.131, "cells": 118, "mean_from_the_stack_with_no_layer": -2.133}, "r2SCAN": {"vacuum_step_hafnia_less_silica_eV": -0.455, "slab_gap_eV": 3.009, "highest_filled_state_shares": {"O": 0.93, "Si": 0.03, "Hf": 0.0, "Cs": 0.05}, "lowest_empty_state_shares": {"O": 0.44, "Si": 0.01, "Hf": 0.19, "Cs": 0.36}, "threshold_shift_V": -1.038, "largest_force_left_eV_per_angstrom": 0.108, "dopants": {"Cs": {"effective_coordination_number": 4.7, "oxygen_bond_angstrom": 3.008, "share_of_its_oxygens_on_Si": 0.74, "share_of_its_oxygens_on_Hf": 0.26}}, "Si_O_Si_bridges": 45, "oxygens_on_one_Si": 6, "O_O_bonds": 0}, "HSE06_on_that_structure": {"vacuum_step_hafnia_less_silica_eV": -0.511, "slab_gap_eV": 3.878}, "structure_from_the_learned_potentials": {"cell_angstrom": [10.5, 10.5, 31.0], "elements": "O Si Si O O Si Si O O Si O O Si O O O O O Si O O O O O O O O O Si O O Si O O O Si Si O O O Si O O O Si O O Si O O Si Si Si O Si O O O O Si O O Si Si Si O Si Si O O O O Hf Hf O Hf Hf O O O Hf Hf O O O O O O O O O O Hf O O O Hf Hf Hf O O O O O O Hf O Hf O O O O O O O O O Hf Hf Hf O O O Hf O O O Hf O O Hf Hf Hf O O Hf O O Hf O O Hf O Hf O Cs Cs O Cs O Cs Cs Cs O Cs Cs", "tags": "100010111110100100110000101010101110111100001000010111000110101000100110121112112212122212122221121221112221121211222221211111121211212222111122111111111111", "positions_angstrom": [[10.199, 0.006, 10.264], [2.773, 7.508, 6.341], [5.548, 6.995, 7.145], [3.584, 1.217, 8.086], [2.57, 1.982, 10.559], [3.217, 6.475, 8.851], [10.332, 4.932, 10.863], [3.092, 3.564, 12.712], [3.381, 10.0, 10.174], [2.559, 8.602, 10.692], [8.229, 2.538, 9.433], [2.497, 7.604, 7.94], [10.095, 10.223, 11.924], [8.548, 8.969, 6.183], [0.393, 4.509, 6.92], [2.784, 6.121, 13.385], [6.854, 7.806, 7.657], [10.115, 5.268, 9.282], [3.628, 1.078, 9.708], [2.53, 8.533, 12.29], [9.142, 8.653, 8.753], [6.147, 5.694, 6.383], [2.276, 0.732, 5.953], [8.913, 0.657, 7.72], [1.231, 4.159, 10.933], [10.33, 0.14, 5.576], [8.687, 0.398, 12.406], [8.212, 4.478, 7.627], [9.825, 7.296, 12.946], [4.796, 1.503, 5.803], [9.072, 4.013, 11.407], [2.027, 4.667, 6.873], [3.241, 7.148, 10.321], [9.695, 8.63, 12.02], [5.028, 1.942, 10.032], [0.05, 9.358, 9.174], [5.244, 3.563, 9.774], [0.771, 0.279, 12.788], [6.086, 10.145, 12.336], [4.583, 4.652, 14.689], [6.69, 4.342, 7.084], [7.545, 0.778, 5.46], [4.416, 7.71, 6.189], [2.776, 3.269, 6.464], [7.223, 0.514, 11.708], [5.593, 3.934, 8.226], [2.401, 5.958, 5.905], [9.656, 5.201, 7.735], [9.346, 6.672, 7.124], [7.131, 2.18, 11.868], [8.824, 0.057, 6.188], [2.676, 3.508, 11.174], [3.102, 4.626, 14.064], [1.109, 8.446, 9.994], [1.202, 10.078, 6.281], [2.55, 5.073, 8.361], [4.798, 6.534, 8.505], [8.476, 6.883, 13.663], [3.897, 4.26, 10.335], [6.364, 1.635, 6.217], [6.525, 4.22, 10.567], [6.475, 1.238, 7.799], [7.796, 3.221, 10.834], [3.366, 1.736, 6.57], [7.773, 1.135, 8.782], [0.888, 9.844, 7.871], [2.228, 7.629, 13.673], [8.456, 7.984, 7.449], [6.737, 3.186, 5.972], [10.331, 6.198, 11.807], [7.375, 0.199, 10.051], [1.851, 8.677, 5.687], [4.635, 3.148, 21.394], [4.627, 2.138, 25.115], [4.625, 6.96, 19.836], [8.161, 3.076, 21.356], [1.092, 8.43, 21.381], [2.876, 0.99, 25.539], [6.365, 2.024, 21.703], [8.128, 4.523, 19.926], [2.874, 10.055, 24.011], [6.379, 10.054, 24.01], [1.121, 6.973, 19.815], [4.626, 3.391, 23.533], [4.615, 4.519, 19.881], [6.379, 8.681, 25.48], [9.877, 8.68, 25.491], [8.137, 8.643, 23.528], [1.299, 9.737, 19.881], [2.874, 6.242, 25.54], [6.365, 9.792, 21.88], [4.627, 0.666, 23.724], [9.874, 4.8, 24.016], [8.126, 5.919, 23.72], [6.377, 0.989, 25.538], [2.904, 9.787, 21.897], [8.158, 8.434, 21.356], [4.626, 7.388, 25.111], [2.872, 5.826, 20.323], [1.118, 8.642, 23.528], [8.129, 3.393, 23.531], [7.943, 9.709, 19.823], [6.346, 4.556, 21.858], [9.868, 9.753, 21.715], [1.125, 0.67, 23.722], [2.873, 4.802, 24.018], [4.625, 5.916, 23.725], [1.127, 3.094, 21.353], [4.626, 1.738, 19.815], [6.378, 3.43, 25.486], [2.904, 2.022, 21.719], [8.128, 0.669, 23.719], [9.923, 0.245, 17.928], [9.869, 7.232, 21.66], [1.125, 3.391, 23.535], [2.872, 8.682, 25.479], [6.376, 6.241, 25.538], [8.128, 2.136, 25.113], [6.376, 4.803, 24.015], [6.386, 5.807, 20.294], [4.627, 8.641, 23.528], [4.624, 9.765, 19.89], [2.867, 7.283, 21.676], [6.366, 0.565, 20.296], [9.894, 4.534, 21.869], [1.151, 4.525, 19.896], [9.905, 2.042, 21.446], [8.128, 7.388, 25.111], [8.148, 6.97, 19.779], [9.872, 3.428, 25.489], [9.914, 0.537, 19.786], [2.908, 0.558, 20.323], [1.123, 7.39, 25.112], [2.899, 4.553, 21.869], [9.873, 6.237, 25.54], [9.876, 10.05, 24.013], [9.876, 0.985, 25.54], [1.124, 5.917, 23.724], [4.634, 8.397, 21.384], [0.607, 7.525, 13.952], [8.013, 1.704, 19.798], [9.875, 5.775, 20.3], [2.876, 3.431, 25.491], [1.125, 2.136, 25.118], [1.977, 4.06, 15.042], [8.216, 8.775, 17.097], [1.527, 8.54, 17.163], [6.398, 7.277, 21.648], [3.481, 3.368, 17.264], [2.977, 8.388, 14.84], [0.028, 1.981, 14.868], [7.273, 4.283, 14.186], [5.642, 7.715, 14.235], [1.297, 1.736, 19.764], [6.855, 7.6, 10.786], [3.538, 0.617, 13.47]]}, "structure_after_r2SCAN": {"cell_angstrom": [10.5, 10.5, 31.0], "elements": "O Si Si O O Si Si O O Si O O Si O O O O O Si O O O O O O O O O Si O O Si O O O Si Si O O O Si O O O Si O O Si O O Si Si Si O Si O O O O Si O O Si Si Si O Si Si O O O O Hf Hf O Hf Hf O O O Hf Hf O O O O O O O O O O Hf O O O Hf Hf Hf O O O O O O Hf O Hf O O O O O O O O O Hf Hf Hf O O O Hf O O O Hf O O Hf Hf Hf O O Hf O O Hf O O Hf O Hf O Cs Cs O Cs O Cs Cs Cs O Cs Cs", "tags": "100010111110100100110000101010101110111100001000010111000110101000100110121112112212122212122221121221112221121211222221211111121211212222111122111111111111", "positions_angstrom": [[10.221, 0.018, 10.251], [2.773, 7.508, 6.341], [5.548, 6.995, 7.145], [3.584, 1.217, 8.086], [2.572, 1.968, 10.536], [3.217, 6.475, 8.851], [10.343, 4.936, 10.854], [3.084, 3.527, 12.695], [3.424, 9.995, 10.136], [2.588, 8.62, 10.662], [8.218, 2.547, 9.427], [2.497, 7.604, 7.94], [10.178, 10.248, 11.915], [8.548, 8.969, 6.183], [0.393, 4.509, 6.92], [2.946, 6.145, 13.233], [6.854, 7.806, 7.657], [10.115, 5.268, 9.282], [3.646, 1.078, 9.699], [2.631, 8.582, 12.252], [9.142, 8.653, 8.753], [6.147, 5.694, 6.383], [2.276, 0.732, 5.953], [8.913, 0.657, 7.72], [1.225, 4.135, 10.927], [10.33, 0.14, 5.576], [8.805, 0.492, 12.393], [8.212, 4.478, 7.627], [9.923, 7.306, 12.936], [4.796, 1.503, 5.803], [9.074, 4.031, 11.398], [2.027, 4.667, 6.873], [3.234, 7.143, 10.312], [9.734, 8.667, 12.054], [5.041, 1.941, 10.026], [0.05, 9.358, 9.174], [5.243, 3.563, 9.773], [0.897, 0.272, 12.733], [6.246, 10.135, 12.418], [4.7, 4.629, 14.542], [6.69, 4.342, 7.084], [7.545, 0.778, 5.46], [4.416, 7.71, 6.189], [2.776, 3.269, 6.464], [7.323, 0.535, 11.73], [5.593, 3.934, 8.226], [2.401, 5.958, 5.905], [9.656, 5.201, 7.735], [9.346, 6.672, 7.124], [7.15, 2.19, 11.871], [8.824, 0.057, 6.188], [2.673, 3.485, 11.157], [3.198, 4.666, 13.972], [1.122, 8.462, 9.997], [1.202, 10.078, 6.281], [2.55, 5.073, 8.361], [4.798, 6.534, 8.505], [8.61, 6.874, 13.702], [3.888, 4.247, 10.324], [6.364, 1.635, 6.217], [6.522, 4.224, 10.565], [6.475, 1.238, 7.799], [7.796, 3.235, 10.829], [3.366, 1.736, 6.57], [7.773, 1.135, 8.782], [0.888, 9.844, 7.871], [2.366, 7.63, 13.59], [8.456, 7.984, 7.449], [6.737, 3.186, 5.972], [10.368, 6.221, 11.768], [7.412, 0.207, 10.069], [1.851, 8.677, 5.687], [5.163, 3.4, 21.022], [5.164, 2.366, 24.739], [5.161, 7.226, 19.46], [8.678, 3.342, 20.974], [1.624, 8.676, 21.01], [3.413, 1.218, 25.163], [6.892, 2.267, 21.361], [8.663, 4.789, 19.543], [3.411, 10.284, 23.635], [6.916, 10.282, 23.634], [1.654, 7.228, 19.468], [5.164, 3.619, 23.157], [5.153, 4.78, 19.511], [6.916, 8.91, 25.104], [10.414, 8.908, 25.115], [8.675, 8.871, 23.152], [1.797, 9.994, 19.509], [3.412, 6.47, 25.164], [6.901, 10.022, 21.506], [5.164, 0.895, 23.348], [10.411, 5.029, 23.64], [8.663, 6.147, 23.344], [6.915, 1.217, 25.162], [3.43, 10.019, 21.512], [8.691, 8.679, 20.984], [5.163, 7.617, 24.736], [3.413, 6.083, 19.957], [1.656, 8.871, 23.152], [8.666, 3.621, 23.155], [8.503, 9.994, 19.478], [6.888, 4.793, 21.474], [10.403, 9.992, 21.36], [1.663, 0.898, 23.346], [3.41, 5.03, 23.642], [5.162, 6.144, 23.349], [1.655, 3.343, 20.974], [5.158, 1.995, 19.466], [6.915, 3.659, 25.11], [3.43, 2.259, 21.351], [8.666, 0.898, 23.344], [10.378, 0.581, 17.562], [10.398, 7.473, 21.296], [1.662, 3.62, 23.16], [3.409, 8.91, 25.104], [6.913, 6.469, 25.162], [8.666, 2.365, 24.737], [6.913, 5.031, 23.639], [6.923, 6.061, 19.92], [5.165, 8.869, 23.152], [5.163, 10.023, 19.522], [3.411, 7.524, 21.31], [6.892, 0.835, 19.956], [10.423, 4.775, 21.488], [1.685, 4.779, 19.526], [10.421, 2.294, 21.048], [8.665, 7.617, 24.735], [8.684, 7.244, 19.397], [10.409, 3.657, 25.113], [10.416, 0.799, 19.434], [3.43, 0.804, 19.957], [1.66, 7.618, 24.736], [3.434, 4.789, 21.488], [10.41, 6.465, 25.164], [10.414, 10.279, 23.637], [10.413, 1.214, 25.165], [1.661, 6.146, 23.348], [5.172, 8.643, 21.004], [0.75, 7.525, 13.877], [8.508, 1.992, 19.42], [10.409, 6.035, 19.931], [3.413, 3.66, 25.115], [1.663, 2.364, 24.742], [2.052, 4.26, 14.992], [8.356, 9.356, 16.661], [1.461, 8.617, 16.867], [6.934, 7.513, 21.275], [3.596, 3.471, 17.12], [3.13, 8.352, 14.773], [0.213, 2.164, 14.765], [7.42, 4.188, 14.26], [5.719, 7.484, 14.424], [1.832, 1.996, 19.395], [6.854, 7.633, 10.871], [3.68, 0.606, 13.474]]}, "run_times": ["melt and quench of 2 cells with the learned potential PET-MAD, 64 runs (156 atoms): 2,062 to 5,764 s each on 4 vCPUs (AMD EPYC, Intel Xeon).", "r²SCAN relaxation, 125 runs (156 atoms): 145 to 1,074 s each on 16 vCPUs (AMD EPYC, Intel Xeon).", "HSE06 single point, 4 runs (156 atoms): 440 to 993 s each on 16 vCPUs (AMD EPYC, Intel Xeon)."]}